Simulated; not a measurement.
{"formula": "C8H14CoO12", "space_group": "P-1", "property": "orbital make-up of the electronic states", "method": {"name": "r²SCAN+U+rVV10 (U = 2.3 eV on Co), with Löwdin's projections of the states", "program": "our DFT code", "known_error": "In our tests on eleven compounds of Cr to Ni, VASP's U, which acts on other orbitals than our DFT code's, gave the d states 1 to 9 points more of the valence edge, in one made the lowest empty state another band's, and moved the d states' centre up by up to 0.4 eV and the anion's p down by up to 0.6 in the five where those were compared, while another choice of orbitals often changes a share by 10 to 60% of itself."}, "notes": ["Our DFT code projects the states on free atoms' orbitals, made orthogonal by Löwdin's method, and our own script averages over energy, so counts and shares are approximate.", "A shell's centre is the mean energy of the middle 80% of its filled states, over all its element's atoms, and its marks are the means around their 10% and 90% points. Its count includes its share of the bonds, so a formally empty shell has one too.", "Energies are from the valence-band top, and states are counted down to −12 eV. A shell may have gaps between its marks, so its centre is a mean and needn't be a level. Weight in a distant band can pull a mark far out, and the centre too.", "The U lowers the filled states of the shell that it acts on and raises the empty ones, so these figures depend on its size.", "The shares of the highest filled and the lowest empty state are means over any states that are degenerate with them. Those within 0.3 eV can differ, since a flatter band nearby can outweigh that state.", "The rest of the states lies in shells that aren't named, such as most elements' outer s, or in no orbital, as between the atoms. Most metals' empty p shells aren't projected on, so their neighbours' counts and shares take in part of that weight.", "The remaining notes are on the crystal's structure and ground state.", "In our tests on oxides, the gap in r²SCAN with a U missed measured ones by 0.5 eV on average, and was about as often too wide as too narrow.", "r²SCAN+U+rVV10 can choose the wrong magnetic order, or give one to a crystal that really has none."], "caution": "Some of these results are doubtful; see the notes after them.", "values": {"filled_shells": {"Co 3d": {"electrons_per_atom": 7.2, "centre_eV": -2.07, "lower_mark_eV": -5.2, "upper_mark_eV": -0.2}, "H 1s": {"electrons_per_atom": 0.5, "centre_eV": -7.14, "lower_mark_eV": -10.1, "upper_mark_eV": -3.9}, "C 2p": {"electrons_per_atom": 2.4, "centre_eV": -5.78, "lower_mark_eV": -10.4, "upper_mark_eV": -1.7}, "O 2p": {"electrons_per_atom": 4.8, "centre_eV": -4.25, "lower_mark_eV": -8.5, "upper_mark_eV": -1.4}}, "shares_within_0.3_eV_of_the_valence_band_top_percent": {"Co 3d": 83, "O 2p": 15, "C 2p": 1, "the rest": 1}, "shares_within_0.3_eV_of_the_conduction_band_bottom_percent": {"C 2p": 69, "O 2p": 27, "the rest": 3}, "shares_of_the_highest_filled_state_percent": {"Co 3d": 79, "O 2p": 18, "C 2p": 2, "the rest": 1}, "shares_of_the_lowest_empty_state_percent": {"C 2p": 70, "O 2p": 26, "Co 3d": 1, "the rest": 3}, "other_spins_edge_below_the_valence_band_top_eV": 0.37, "other_spins_edge_above_the_conduction_band_bottom_eV": 0.01, "top_and_bottom_have_opposite_spins": false}, "structure": {"cell": {"a": 5.053, "b": 7.164, "c": 9.045, "alpha": 107.29, "beta": 106.59, "gamma": 90.17}, "sites": [["Co", "1a", 0, 0, 0], ["H", "2i", 0.2069, 0.7484, 0.2969], ["H", "2i", 0.2127, 0.3475, 0.013], ["H", "2i", 0.2887, 0.3867, 0.5394], ["H", "2i", 0.3382, 0.7353, 0.0303], ["H", "2i", 0.3216, 0.3247, 0.1881], ["H", "2i", 0.3542, 0.9151, 0.5763], ["H", "2i", 0.5182, 0.9321, 0.1379], ["C", "2i", 0.0223, 0.8256, 0.654], ["C", "2i", 0.0774, 0.7252, 0.3683], ["C", "2i", 0.1596, 0.8221, 0.528], ["C", "2i", 0.1696, 0.4151, 0.7328], ["O", "2i", 0.1429, 0.9391, 0.7947], ["O", "2i", 0.2018, 0.486, 0.8799], ["O", "2i", 0.2031, 0.2786, 0.3808], ["O", "2i", 0.2536, 0.2526, 0.0732], ["O", "2i", 0.3369, 0.86, 0.1123], ["O", "2i", 0.3456, 0.465, 0.6671]], "relaxed_in": "r²SCAN+U+rVV10 (U = 2.3 eV on Co)", "starting_structure": "a measured one from the Crystallography Open Database"}, "ground_state": {"method": "r²SCAN+U+rVV10", "program": "our DFT code", "energy_above_hull_meV_per_atom": 120, "magnetic_order": "ferromagnetic", "kind_of_order_is_decided_in_this_method": false}, "notes_on_the_results": {"notes": ["What a shell has below the lowest energy that is counted, as in the 2s bands of N, O and F, is left out, so its count can be short. That limit may run through a band here, so the marks and centres of H 1s and C 2p may depend on it.", "The remaining notes are on the crystal's structure and ground state.", "Its volume ends 7% smaller than in the measured structure from which it began. The calculation leaves out thermal and zero-point expansion.", "The magnetic order is undecided, since the lowest states are too close to rank with confidence.", "The electrons with a U may settle in several states, and this is the lowest that a search found in this cell."]}, "run_times": {"this_property": ["Our DFT code, r²SCAN+U+rVV10 single point with density of states (35 atoms, 60 k-points, 672-point k-mesh for the density of states, spin-polarised): 2.2 min on 16 vCPUs (AMD EPYC)."]}}